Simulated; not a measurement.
{"formula": "Rb2KPdO2", "space_group": "Pnnm", "property": "magnetic ground state among collinear orders", "method": {"name": "r²SCAN+rVV10", "program": "dft", "known_error": "On insulators without a U in our tests, it told rightly whether a magnet has a net moment or is an antiferromagnet in 124 of 135, missed measured ordered moments by 0.4 μB on average, and gave an order to 9 of 22 that really have none. Its competing phases and elements may have used any of our builds. Put on one zero, their energies agreed within 0.13 meV per atom in nine of ten, but about one magnetic run in fifty ended in another state."}, "notes": ["The moments are spins alone, and a site's is that within a sphere whose radius is about 0.4 of its atom's shortest bond.", "Without a U, the gap in r²SCAN+rVV10 of a compound with moments on an open d shell can be several times too narrow."], "caution": "Some of these results are doubtful; see the notes after them.", "values": {"magnetic_order": "antiferromagnetic", "kind_of_order_is_decided_in_this_method": true, "net_moment_μB_per_formula_unit": 0.0, "site_moments_μB": {"Pd": [0.46, -0.46], "O": [0.22, -0.22]}, "list_of_orders": [{"order": "the ground state's order (spins opposed in all of the Pd–Pd pairs at 4.31 Å, all at 5.99 Å and half at 6.55 Å)", "energy_meV_per_magnetic_atom": -2.0}, {"order": "spins opposed in half of the Pd–Pd pairs at 4.31 Å, half at 5.99 Å and half at 6.55 Å", "energy_meV_per_magnetic_atom": -0.9}, {"order": "parallel spins", "energy_meV_per_magnetic_atom": 0}, {"order": "spins opposed in none of the Pd–Pd pairs at 4.31 Å, none at 5.99 Å and half at 6.55 Å", "energy_meV_per_magnetic_atom": 0.0}]}, "structure": {"cell": {"a": 5.994, "b": 10.816, "c": 4.311}, "sites": [["Rb", "4g", 0.3793, 0.2393, 0], ["K", "2a", 0, 0, 0], ["Pd", "2c", 0, 0.5, 0], ["O", "4g", 0.2644, 0.6045, 0]], "relaxed_in": "r²SCAN+rVV10", "starting_structure": "a calculated one from the Alexandria database"}, "ground_state": {"method": "r²SCAN+rVV10", "program": "dft", "energy_above_hull_meV_per_atom": 85}, "notes_on_the_results": {"notes": ["By their coarse meshes of k-points, the list's energies can be several meV off.", "Spins are opposed in all of the Pd–Pd pairs at 4.31 Å and in all at 5.99 Å. The spins form alternating (101) layers, 3.5 Å apart.", "This is the lowest state found from eight collinear starts. The list's distances and energies, per Pd, are from rougher runs with fewer k-points, on the structure relaxed from parallel spins. With the full k-points, and relaxed only where that promised a gain, this state lies 2.0 meV per Pd below parallel spins. Relaxing this order promised next to no gain, so its structure is the one to which the parallel start relaxed. The list leaves out further states, from 0.0 up.", "By our own fit to the orders' energies, the couplings compete. So a non-collinear order, which this search leaves out, is likely to be lower."]}}